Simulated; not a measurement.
{"formula": "RbZnScSe3", "space_group": "Cmcm", "property": "refractive index and optical absorption", "method": {"name": "r²SCAN+rVV10 by independent particles, moved to HSE06's gap, without excitons, local fields, phonons or spin–orbit coupling", "program": "dft", "known_error": "In our tests on 54 crystals with direct gaps over 1.2 eV, it missed the refractive index measured below the gap by 3% on average, while Abbe numbers were about a quarter too high, and absorption near the edge was often only half the measured."}, "notes": ["The onsets share the error of HSE06's gap. In our tests on 150 semiconductors to which it gave 1 to 4 eV, HSE06 missed the measured gap by 0.3 eV on average, and was up to about 1 eV too narrow in ionic ones.", "The remaining notes are on the crystal's structure and ground state.", "The gap in r²SCAN+rVV10 is typically 20 to 30% too narrow, by our tests."], "caution": "Some of these results are doubtful; see the notes after them.", "structure": {"cell": {"a": 3.966, "b": 15.06, "c": 10.442}, "sites": [["Rb", "4c", 0, 0.2546, 0.25], ["Zn", "4c", 0, 0.5387, 0.25], ["Sc", "4a", 0, 0, 0], ["Se", "4c", 0, 0.9398, 0.25], ["Se", "8f", 0, 0.3802, 0.5512]], "relaxed_in": "r²SCAN+rVV10", "starting_structure": "a calculated one, made by putting other elements into a structure from the Materials Project or the Crystallography Open Database and relaxing it with the learned potential PET-OMat"}, "values": {"refractive_index_at_long_wavelengths": 2.4, "electronic_permittivity": 5.74, "refractive_index_at_589_nm": 2.58, "refractive_index_at_589_nm_by_polarisation": {"along a": 2.68, "along b": 2.41, "along c": 2.65}, "birefringence_at_long_wavelengths": 0.171, "birefringence_at_589_nm": 0.267, "abbe_number": null, "onset_of_direct_absorption_at_1_per_μm_eV": 2.68, "onset_above_band_gap_eV": 0.1, "onset_of_direct_absorption_at_10_per_μm_eV": 3.17, "direct_absorption_at_589_nm_per_μm": 0, "efficiency_of_an_ideal_solar_cell_0.5_μm_thick_by_direct_absorption_percent": 8.7}, "ground_state": {"method": "r²SCAN+rVV10", "program": "dft", "energy_above_hull_meV_per_atom": 0, "magnetic_order": "none"}, "notes_on_the_results": {"notes": ["Every transition is moved up by 0.65 eV, which makes the least direct gap 2.65 eV, as in HSE06. The band gap in HSE06 is 2.58 eV, and without phonons nothing is absorbed between the two.", "The transition across r²SCAN+rVV10's least direct gap, at Γ, is weak: its Kane energy 2|p|²/m is 0.35 eV, as a mean over polarisations (1.1 along a, 0.00 along b and 0.00 along c). The first transition at that point whose mean Kane energy is 1 eV or more lies 0.37 eV higher.", "Some polarisation reaches 1 per μm at 2.66 eV, and at 3.02 eV all of them do, a spread of 0.36 eV. By axis, it is first reached at 2.66 eV along a, 3.02 eV along b and 3.00 eV along c.", "Up to 10 eV, the mean ε₂, smoothed by 0.1 eV, has peaks of 6.5 at 4.2 eV, 7.0 at 5.0 eV, 7.4 at 6.3 eV and 6.9 at 7.4 eV.", "The mean index rises by 0.2054 from 656 to 486 nm, for an Abbe number of 7.7, which doesn't count, since the crystal absorbs at or near those wavelengths.", "Sunlight (AM1.5G) offers 5.3 mA/cm² above the band gap of 2.58 eV, of which a film 500 nm thick on a mirror, with no reflection at its front, absorbs 4.2 by direct transitions. With only the radiative loss of a perfect absorber with that gap, a film's efficiency would be 8.7%.", "Spin–orbit coupling, which is left out, narrows the band gap by 0.09 eV, and may move the onsets by as much."]}, "run_times": {"this_property": ["HSE06 single point with band energies (12 atoms, 48 k-points, bands at 3 k-points): 38 s on 16 vCPUs (Intel Xeon).", "r²SCAN+rVV10 single point with independent-particle optics (12 atoms, 81 k-points, 147 bands, k·p interpolation between the k-points): 2.6 min on 4 vCPUs (Intel Xeon).", "r²SCAN+rVV10 single point with independent-particle optics (12 atoms, 81 k-points, 1 k-point for the optics, 32 empty bands): 68 s on 4 vCPUs (Intel Xeon).", "Together these used 25 vCPU-minutes."]}}